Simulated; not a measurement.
{"formula": "Na4HfTe4", "space_group": "I-42m", "property": "relaxed structure and formation energy", "method": {"name": "r²SCAN+rVV10", "program": "dft"}, "notes": ["A learned potential took the relaxation's first steps, and DFT finished it. No distortion of lower symmetry was looked for, except any that an order of spins or orbitals brings, so the crystal may be unstable against one.", "The values with spin–orbit coupling rest on a further run, with no atom moved. All the others leave it out.", "The hull is built from a list of measured and predicted phases of these elements, in the same method. Most of those were relaxed by a learned potential and then loosely by DFT, which in a few left the potential's cell as it was.", "In our tests the cohesive energies of 22 transition metals missed by 0.4 eV per atom on average, and a compound carries its elements' errors in proportion.", "A label such as Na1 counts that element's sites, in the structure's order.", "The formation energy is relative to bcc Na, hcp Hf and trigonal Te.", "Our list of phases has no other structure of this formula, so none was compared.", "The gap in r²SCAN+rVV10 is typically 20 to 30% too narrow, by our tests.", "With spin–orbit coupling a gap in r²SCAN+rVV10 is usually too narrow, so it needn't be nearer the real one than the gap without."], "values": {"formation_energy_eV_per_atom": -0.984, "energy_above_hull_meV_per_atom": 111, "cohesive_energy_eV_per_atom": 3.34, "band_gap_eV": 2.41, "gap_is_direct": false, "least_direct_gap_eV": 2.52, "density_g_per_cm3": 3.82, "volume_Å3_per_atom": 37.74, "magnetic_order": "none", "formation_energy_with_spin_orbit_eV_per_atom": -0.98, "band_gap_with_spin_orbit_eV": 2.28, "least_direct_gap_with_spin_orbit_eV": 2.41, "dimensions_of_bonding": 3, "is_polar": false, "nearest_neighbours_Å": {"Hf–Te": 2.73, "Na–Te": 3.08}, "neighbours": {"Na1": "4 Te at 3.08 Å [NaTe₄ tetrahedron, angles 93 to 119°]", "Na2": "4 Te at 3.13 Å [NaTe₄, with angles of 91, 101 and 148°]", "Hf": "4 Te at 2.73 Å [HfTe₄ tetrahedron]", "Te": "1 Hf at 2.73 Å and 4 Na (2 at 3.08 and 2 at 3.13 Å)"}, "shortest_distances_of_other_pairs_Å": {"Na–Hf": 3.7}, "lowest_mixture_of_other_formulas": [{"formula": "Na2HfTe3", "space_group": "C2/m", "share_of_atoms": 0.667, "formation_energy_eV_per_atom": -1.092, "structure_is_from": "Alexandria"}, {"formula": "Na2Te", "space_group": "Fm-3m", "share_of_atoms": 0.333, "formation_energy_eV_per_atom": -1.104, "structure_is_from": "the Materials Project"}], "energy_above_that_mixture_meV_per_atom": 111}, "structure": {"cell": {"a": 7.393, "c": 12.429}, "sites": [["Na", "4c", 0, 0.5, 0], ["Na", "4e", 0, 0, 0.3042], ["Hf", "2a", 0, 0, 0], ["Te", "8i", 0.2124, 0.2124, 0.1273]], "relaxed_in": "r²SCAN+rVV10", "before_relaxation": {"source": "a calculated one from the Alexandria database", "space_group": "I-42m", "cell": {"a": 7.435, "c": 13.147}, "sites": [["Na", "4c", 0, 0.5, 0], ["Na", "4e", 0, 0, 0.2924], ["Hf", "2a", 0, 0, 0], ["Te", "8i", 0.2117, 0.2117, 0.1224]]}}, "notes_on_the_results": {"notes": ["Through its 4 Te, Na1 shares edges with 2 Hf, and corners with 12 Na (Na–Te–Na 91 to 117°). Through its 4 Te, Na2 shares an edge with 1 Hf, and corners with 12 Na (Na–Te–Na 91 to 119°) and 2 Hf. Through its 4 Te, Hf shares edges with 6 Na, and corners with 4 Na.", "No moments survive from a start with parallel spins.", "The band gap is indirect, from the zone-boundary point k = (0.5, 0.5, 0) to the zone-boundary point k = (0, 0, 1). The least direct gap lies at the zone-boundary point k = (0, 0, 1). Here k is in the reciprocal axes of the conventional cell."], "on_the_method": {"known_error": "On compounds with a large volume per atom in our tests, it missed measured formation enthalpies by 0.06 eV per atom and volumes by 1.7% on average. Its competing phases and elements may have used any of our builds. Put on one zero, their energies agreed within 0.13 meV per atom in nine of ten, but about one magnetic run in fifty ended in another state."}}, "run_times": {"relaxation_and_ground_state": ["The learned potential PET-MAD, first guess at the structure, which DFT may not use (9 atoms): 12 s on 4 vCPUs (AMD EPYC).", "r²SCAN+rVV10 single point, 2 runs (9 atoms): 6 s (16 k-points) and 18 s (3×3×3 k-mesh, spin-polarised) on 4 vCPUs (Intel Xeon).", "r²SCAN+rVV10 relaxation (9 atoms, 3×3×3 k-mesh, 7 steps): 28 s on 4 vCPUs (Intel Xeon).", "r²SCAN+rVV10 relaxation (9 atoms, 5×5×5 k-mesh, 2 steps): 9 s on 16 vCPUs (Intel Xeon).", "r²SCAN+rVV10 single point with band energies, 2 runs (9 atoms, 3×3×3 k-mesh): 10 s (bands at 14 k-points) and 14 s (bands at 30 k-points) on 4 vCPUs (Intel Xeon).", "r²SCAN+rVV10+SOC single point with band energies, 2 runs (9 atoms, 16 k-points): 19 s (with a search for the band edges over many further k-points) and 22 s (bands at 9 k-points) on 16 vCPUs (Intel Xeon).", "Together these used 19 vCPU-minutes."]}}